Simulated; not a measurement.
{"formula": "C13H16N2O2", "space_group": "Cc", "property": "spin–orbit splittings at the band edges", "method": {"name": "r²SCAN with spin–orbit coupling", "program": "dft", "known_error": "In our tests on 11 semiconductors with no atom heavier than tellurium, r²SCAN's split-off energies were typically 5% under the measured ones (in Carrier and Wei, arXiv:cond-mat/0403409), while its gaps are usually too narrow, and its spin splittings have had only one test against measurement (Sakano et al., arXiv:1205.3005)."}, "notes": ["The bands, and so the gap, were made self-consistent with spin–orbit coupling, with no atom moved.", "Coordinates of k are in the reciprocal axes of the conventional cell.", "The remaining notes are on the crystal's structure and ground state.", "In a crystal of molecules, the gap in r²SCAN+rVV10 was typically 35 to 45% narrower than by G₀W₀ in our tests."], "structure": {"cell": {"a": 18.077, "b": 5.048, "c": 12.788, "beta": 102.32}, "sites": [["C", "4a", 0, -0.0124, 0], ["C", "4a", 0.0152, 0.1353, 0.6945], ["C", "4a", 0.0848, 0.0574, 0.0197], ["C", "4a", 0.1002, 0.0702, 0.7137], ["C", "4a", 0.1303, 0.106, 0.6117], ["C", "4a", 0.2253, 0.4087, 0.4073], ["C", "4a", 0.2481, 0.4063, 0.3098], ["C", "4a", 0.2576, 0.4107, 0.9849], ["C", "4a", 0.3001, 0.4109, 0.7892], ["C", "4a", 0.3112, 0.2248, 0.967], ["C", "4a", 0.331, 0.2219, 0.866], ["C", "4a", 0.3449, 0.0533, 0.0587], ["C", "4a", 0.474, 0.4724, 0.6026], ["H", "4a", 0.1051, 0.0277, 0.946], ["H", "4a", 0.0919, 0.2688, 0.039], ["H", "4a", 0.1079, 0.1364, 0.2403], ["H", "4a", 0.1264, 0.3163, 0.5893], ["H", "4a", 0.1321, 0.1939, 0.778], ["H", "4a", 0.1904, 0.054, 0.6257], ["H", "4a", 0.1846, 0.2653, 0.4236], ["H", "4a", 0.2269, 0.2575, 0.2499], ["H", "4a", 0.243, 0.4101, 0.0627], ["H", "4a", 0.3197, 0.4154, 0.7149], ["H", "4a", 0.3712, 0.0176, 0.764], ["H", "4a", 0.4015, 0.1553, 0.4647], ["H", "4a", 0.4677, 0.3993, 0.4329], ["H", "4a", 0.4928, 0.2783, 0.9772], ["H", "4a", 0.5068, 0.1534, 0.1755], ["H", "4a", 0.4923, 0.4066, 0.2651], ["O", "4a", 0.3293, 0.0869, 0.1477], ["O", "4a", 0.381, 0.0435, 0.8438], ["N", "4a", 0.394, 0.1348, 0.541], ["N", "4a", 0.4275, 0.297, 0.623]], "relaxed_in": "r²SCAN+rVV10", "starting_structure": "a measured one from the Crystallography Open Database"}, "values": {"r²SCAN_gap_without_the_coupling_eV": 3.24, "r²SCAN_gap_with_the_coupling_eV": 3.24, "valence_top_at": "zone-boundary point k = (0.5, 0.5, 0)", "conduction_bottom_at": "zone-boundary point k = (0.5, 0.5, 0)", "valence_spin_splitting_meV": 0, "valence_spin_splitting_coefficient_α_eV_Å": "under 0.05", "conduction_spin_splitting_meV": 0, "conduction_spin_splitting_coefficient_α_eV_Å": "under 0.05"}, "ground_state": {"method": "r²SCAN+rVV10", "program": "dft", "energy_above_hull_meV_per_atom": 169, "magnetic_order": "none"}, "notes_on_the_results": {"notes": ["Without the coupling, neither edge is a threefold level that lies clear of the other bands, so no split-off energy is given.", "Spins at the valence edge: the band's two branches lie within 1 meV of each other. Near the zone-boundary point k = (0.5, 0.5, 0) they have no splitting that is linear in k, or one with a coefficient under 0.05 eV Å.", "Spins at the conduction edge: the band's two branches lie within 1 meV of each other. Near the zone-boundary point k = (0.5, 0.5, 0) they have no splitting that is linear in k, or one with a coefficient under 0.05 eV Å.", "The remaining notes are on the crystal's structure and ground state.", "Its volume ends 8% smaller than in the measured structure from which it began. The calculation leaves out thermal and zero-point expansion."]}, "run_times": {"this_property": ["r²SCAN single point, 2 runs (66 atoms): 12 s (25 k-points) and 32 s (80 k-points) on 16 vCPUs (AMD EPYC).", "r²SCAN single point with band energies, 2 runs (66 atoms, 25 k-points): 19 s (bands at 25 k-points) and 32 s (bands at 56 k-points) on 16 vCPUs (AMD EPYC).", "r²SCAN+SOC single point with band energies (66 atoms, 25 k-points, with a search for the band edges over many further k-points): 1.7 min on 16 vCPUs (AMD EPYC).", "Together these used 53 vCPU-minutes."]}}